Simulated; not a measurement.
{"formula": "Ni3S4", "space_group": "Fd-3m", "property": "surface energy and work function", "of": {"face": "(1 0 0)", "terminations": ["Ni, with Ni2S4 at 1.18 Å beneath it as cut", "Ni2S4, with Ni at 1.18 Å beneath it as cut"]}, "method": {"name": "r²SCAN on a slab", "program": "dft", "known_error": "In our r²SCAN tests on four faces of Fe and Ni, work functions were 0.25 to 1.0 eV too low, and Fe's mean surface energy matched measurement; other magnets' are untested."}, "notes": ["The slab was started in the crystal's magnetic order, and no other was tried at the face.", "The surface stress is rough: in our test on one face of a metal, it went from 0.8 to 1.9 N/m with the mesh and the thickness.", "The moments are sizes, for each element's outermost atoms, however deep those lie. Each is within a sphere whose radius is about 0.4 of its atom's shortest bond, so a change in that bond at the face changes the value by that alone.", "The cut breaks 13.5 Ni–S (2.17 to 2.28 Å) bonds per nm², for the two new faces together.", "The slab's two sides differ, so its energy and stress are their means, and any pair of numbers is in the order of the terminations.", "The slab is bare and stoichiometric. A learned potential (PET-OMat) chose its cut and starting positions, from which r²SCAN relaxed it, with its middle held. A reconstruction may have been missed, and no other thickness was tried.", "The remaining notes are on the crystal's structure and ground state.", "Without a U, r²SCAN can turn an insulating sulfide or selenide with moments into a metal, as r²SCAN did GaV₄S₈ in our tests, though most such metals had no gap in HSE06 either."], "caution": "Some of these results are doubtful; see the notes after them.", "structure": {"origin_choice": 2, "cell": {"a": 9.42}, "sites": [["Ni", "8a", 0.125, 0.125, 0.125], ["Ni", "16d", 0.5, 0.5, 0.5], ["S", "32e", 0.2582, 0.2582, 0.2582]], "relaxed_in": "r²SCAN", "starting_structure": "a measured one from the Crystallography Open Database", "slab": {"atoms": 42, "thickness_A": 14.1, "surface_cell": {"a": 6.66, "b": 6.66, "gamma": 90.0}}}, "values": {"mean_surface_energy_J_per_m2": 0.64, "work_function_eV": [5.68, 5.62], "mean_tensile_surface_stress_averaged_over_directions_N_per_m": 0.7, "outer_atoms_move_out_from_slab_middle_A": [{"Ni": -1.77}, {"S": 0.0, "Ni": -0.17}], "moment_within_spheres_of_topmost_atoms_μB": [{"Ni": 0.78}, {"Ni": 0.48}], "their_moment_within_spheres_in_the_crystal_μB": [{"Ni": 0.47}, {"Ni": 0.41}]}, "ground_state": {"method": "r²SCAN", "program": "dft", "energy_above_hull_meV_per_atom": 0, "magnetic_order": "ferrimagnetic"}, "notes_on_the_results": {"notes": ["Relaxing forms new Ni–S bonds of 2.27 Å in place of severed ones.", "It moves Ni atoms by up to 1.8 Å, so the values are of a face that has rearranged, and may no longer end as it was cut.", "Another cut of this face gives 0.64 J/m², as the mean of its two sides.", "The remaining notes are on the crystal's structure and ground state.", "DFT often gives a metal weak moments that the real one lacks, so this one's may not be real."]}, "run_times": {"this_property": ["The learned potential PET-OMat, first guess at the structure, which DFT may not use (14 atoms): 10 s on 4 vCPUs (Intel Xeon).", "The learned potential PET-OMat, screening and relaxations of candidate slabs, 4 runs: from 45 s (at most 96 atoms, 1 face) to 4.3 min (at most 96 atoms, 7 faces) on 16 vCPUs (AMD EPYC), summing to 8.4 min.", "r²SCAN relaxation in a fixed cell, 5 runs (spin-polarised, cell with vacuum): from 87 s (28 atoms, 36 k-points, 5 steps) to 12 min (56 atoms, 24 k-points, 7 steps) on 16 vCPUs (AMD EPYC), summing to 26 min.", "r²SCAN single point, 10 runs (spin-polarised): from 62 s (14 atoms, 972 k-points) to 8.4 min (84 atoms, 45 k-points, cell with vacuum) on 16 vCPUs (AMD EPYC), summing to 40 min.", "Together these used 20 vCPU-hours.", "These runs were for 5 cuts of its faces together."]}}